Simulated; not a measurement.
{"formula": "CoRe2O8", "space_group": "P-3m1", "property": "lattice thermal conductivity", "of": {"temperature_K": 300}, "method": {"name": "harmonic phonons by finite displacements in r²SCAN+U+rVV10", "program": "Our DFT code for the forces and phonopy 4.13 for the interpolation, with our own scripts for the force constants and sums", "known_error": "In our tests of r²SCAN, 11 of 136 crystals with a measured structure had an imaginary mode, and in 7 crystals whose lowest mode was at 20i to 73i cm⁻¹, VASP's lay within 9 cm⁻¹ of it."}, "notes": ["The values leave out spin–orbit coupling.", "The remaining notes are on the crystal's structure and ground state.", "In our tests on oxides, the gap in r²SCAN with a U missed measured ones by 0.5 eV on average, and was about as often too wide as too narrow.", "r²SCAN+U+rVV10 can choose the wrong magnetic order, or give one to a crystal that really has none."], "caution": "Some of these results are doubtful; see the notes after them.", "structure": {"cell": {"a": 5.749, "c": 5.901}, "sites": [["Co", "1a", 0, 0, 0], ["Re", "2d", "1/3", "2/3", 0.291], ["O", "2d", "1/3", "2/3", 0.581], ["O", "6i", 0.1692, 0.8308, 0.195]], "relaxed_in": "r²SCAN+U+rVV10 (U = 2.3 eV on Co)", "starting_structure": "a calculated one from the Materials Project"}, "values": {"conductivity_W_per_m_K": null}, "ground_state": {"method": "r²SCAN+U+rVV10", "program": "our DFT code", "energy_above_hull_meV_per_atom": 0, "magnetic_order": "ferromagnetic", "kind_of_order_is_decided_in_this_method": false}, "notes_on_the_results": {"notes": ["Those differ slightly, which adds to the error of any difference between the runs, and can by itself fail a check.", "No conductivity was calculated, since the Boltzmann equation needs every phonon to be real.", "There are imaginary modes at 2 of the 4 wavevectors that were calculated. The lowest calculated mode is 35i cm⁻¹ at Γ. It has 80% of its kinetic energy on O and 20% on Re. O moves furthest. So the crystal would distort at 0 K, unless zero-point motion prevents it. Heat can make such a structure stable, which harmonic phonons can't show.", "The remaining notes are on the crystal's structure and ground state.", "The magnetic order is undecided, since the lowest states are too close to rank with confidence.", "The gap depends on the order: in r²SCAN+U+rVV10 and on the same k-points, another state, with opposed spins and no net moment, has a gap that is 0.07 eV wider."]}, "run_times": {"this_property": ["Our DFT code, r²SCAN+U+rVV10 single point (11 atoms, 144 k-points, spin-polarised): 17 s on 4 vCPUs (AMD EPYC).", "Our DFT code, r²SCAN+U+rVV10 single point, 37 runs (spin-polarised): from 20 s (11 atoms, 144 k-points) to 66 s (22 atoms, 72 k-points) on 16 vCPUs (AMD EPYC), summing to 26 min.", "Our DFT code, PBEsol+U single point (11 atoms, 4×4×4 k-mesh, spin-polarised): 10 s on 4 vCPUs (AMD EPYC).", "Our DFT code, PBEsol+U search for the lowest filling of the orbitals, 2 runs (11 atoms, 18 k-points, spin-polarised, light settings): 4 to 78 s each on 4 vCPUs (AMD EPYC).", "Our DFT code, PBEsol+U single point, 3 runs (11 atoms, spin-polarised): from 6 s (36 k-points, light settings) to 7 s (4×4×4 k-mesh) on 4 vCPUs (AMD EPYC), summing to 19 s.", "Our DFT code, PBEsol+U relaxation, 2 runs (11 atoms, 4×4×4 k-mesh, spin-polarised): 9 s (2 steps) and 23 s (9 steps) on 4 vCPUs (AMD EPYC).", "Our DFT code, PBEsol+U relaxation (11 atoms, 288 k-points, spin-polarised, 2 steps): 9 s on 16 vCPUs (AMD EPYC).", "Our DFT code, PBEsol+U single point with band energies (11 atoms, 288 k-points, bands at 76 k-points, spin-polarised): 16 s on 16 vCPUs (AMD EPYC).", "Our DFT code, PBEsol+U single point with band energies (11 atoms, 288 k-points, bands at 49 k-points, spin-polarised): 26 s on 4 vCPUs (AMD EPYC).", "Our DFT code, PBEsol+U DFPT permittivity and Born charges with their ground state (11 atoms, 5×5×5 k-mesh, further k-points of its own for the field's response, spin-polarised): 42 s on 16 vCPUs (AMD EPYC).", "phonopy, phonon spectrum and thermal properties from given force constants (11 atoms): 4 s on 4 vCPUs (AMD EPYC).", "phonopy, phonon density of states from given force constants (11 atoms): 3 s on 4 vCPUs (AMD EPYC).", "Together these used 7.4 vCPU-hours."]}}